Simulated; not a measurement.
{"series": "HCOOH* + F* → HCOO* + HF* on Ir(111)", "what_changes": "the layer that covers the face", "about": "These values are gathered from the members' own records, and the series may have further members that aren't given here. A pair of members is compared in the methods that have both. The methods disagree on it if two put it in opposite orders, each by more than any stated margin, and it's otherwise too close to tell if one is within that margin. Signs are counted likewise. A percentage is null where the mean size is within the margin. Agreement between methods doesn't show that they're right.", "quantities": [{"quantity": "the top above the reactants, in eV", "methods_and_checks": ["Plane-wave PAW DFT. rev-vdW-DF2 made the structures and vibrations, from starts that learned potentials proposed, and r²SCAN+rVV10, optB88-vdW and RPBE are single points on those structures. optB88-vdW is close kin to rev-vdW-DF2, so their agreement shows little. RPBE has no dispersion, so it binds large fragments too weakly, to the slab and to each other. A star marks what is adsorbed. Energies are electronic, with no zero-point energy unless they say so. PET-MAD ran with D3 dispersion. A covered cell keeps its whole layer, and no barrier to getting through that is counted. Against 15 barriers of small molecules on Ru, Rh, Ir and NiAl, derived from measurements (three are those of functionals that match molecular beams, one of them RPBE), the mean absolute error was 0.41 eV (46% of the mean size) in rev-vdW-DF2, 0.50 (55%) in r²SCAN+rVV10, 0.35 (39%) in optB88-vdW and 0.16 (18%) in RPBE. On average rev-vdW-DF2 put the 7 from the gas 0.56 eV (77%) too low, the 5 splittings on the surface 0.29 eV (31%) too low and the 3 recombinations 0.28 eV (22%) too high. In rev-vdW-DF2, 29 differences between them of over 0.2 eV (0.87 on average) were 58% off, and 86% had the right sign. So rev-vdW-DF2 missed our pass mark (0.2 eV and 25%, with differences under 50% off and 85% right in sign). RPBE met it. Trends between faces are barely tested. No measured case had a halogen, a precursor or a large ligand, or was on Mo or a silicide. That check is of clean faces. Among spectators only two values were checked, water's binding among O on Ru and CO's barrier to burning among O on Rh (with 0.44 of a layer, against the measured 0.5), and the mean absolute error was 0.18 eV (20% of the mean size) in rev-vdW-DF2, 0.33 (37%) in r²SCAN+rVV10, 0.18 (21%) in optB88-vdW and 0.27 (30%) in RPBE. These are too few for a pass."], "members": [{"member": "none", "rev-vdW-DF2": -0.19, "r²SCAN+rVV10": -0.26, "optB88-vdW": -0.2, "RPBE": -0.06}, {"member": "F*, 12 in the cell, or 11.6 a nm²", "note": "On the lowest proposed path DFT couldn't converge this step's saddle, so the barrier is only an estimate, which may be too high or too low.", "rev-vdW-DF2": 0.59, "r²SCAN+rVV10": 0.56, "optB88-vdW": 0.59, "RPBE": 0.66}], "agreement": {"margin": 0.05, "all methods but RPBE": {"on_each_member's_sign": {"agree": 2, "disagree": 0}, "on_each_pair's_order": {"agree": 1, "disagree": 0}}, "all methods": {"on_each_member's_sign": {"agree": 2, "disagree": 0}, "on_each_pair's_order": {"agree": 1, "disagree": 0}}, "r²SCAN+rVV10 against rev-vdW-DF2": {"on_each_member's_sign": {"agree": 2, "disagree": 0}, "on_each_pair's_order": {"agree": 1, "disagree": 0}, "mean_difference": -0.05, "mean_absolute_difference_as_percent_of_the_mean_size": 12.8, "mean_absolute_difference_in_changes_between_members_as_percent_of_their_mean_size": 5.1}, "optB88-vdW against rev-vdW-DF2": {"on_each_member's_sign": {"agree": 2, "disagree": 0}, "on_each_pair's_order": {"agree": 1, "disagree": 0}, "mean_difference": -0.005, "mean_absolute_difference_as_percent_of_the_mean_size": 1.3, "mean_absolute_difference_in_changes_between_members_as_percent_of_their_mean_size": 1.3}, "RPBE against rev-vdW-DF2": {"on_each_member's_sign": {"agree": 2, "disagree": 0}, "on_each_pair's_order": {"agree": 1, "disagree": 0}, "mean_difference": 0.1, "mean_absolute_difference_as_percent_of_the_mean_size": 25.6, "mean_absolute_difference_in_changes_between_members_as_percent_of_their_mean_size": 7.7}}}]}